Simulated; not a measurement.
{"formula": "BiMg2O2(PO4)", "space_group": "Cmcm", "property": "orbital make-up of the electronic states", "method": {"name": "r²SCAN, with Löwdin's projections of the states", "program": "our DFT code", "known_error": "In our tests on 61 crystals, our DFT code and VASP agreed within 0.05 eV on a centre and 1 point on a share nine times in ten, but another choice of orbitals often changes a share by 10 to 60% of itself, and typically moves a centre by 0.1 eV, or by 0.3 for an early metal's d and 0.7 for a metal's p."}, "notes": ["Our DFT code projects the states on free atoms' orbitals, made orthogonal by Löwdin's method, and our own script averages over energy, so counts and shares are approximate.", "A shell's centre is the mean energy of the middle 80% of its filled states, over all its element's atoms, and its marks are the means around their 10% and 90% points. Its count includes its share of the bonds, so a formally empty shell has one too.", "What a shell has below the lowest energy that is counted, as in the 2s bands of N, O and F, is left out, so its count can be short.", "Energies are from the valence-band top, and states are counted down to −12 eV, or −17 for Bi 6s. A shell may have gaps between its marks, so its centre is a mean and needn't be a level. Weight in a distant band can pull a mark far out, and the centre too.", "The shares of the highest filled and the lowest empty state are means over any states that are degenerate with them. Those within 0.3 eV can differ, since a flatter band nearby can outweigh that state.", "The rest of the states lies in shells that aren't named, such as most elements' outer s, or in no orbital, as between the atoms. Most metals' empty p shells aren't projected on, so their neighbours' counts and shares take in part of that weight.", "These states are calculated without spin–orbit coupling, which would split Bi 6p.", "The remaining notes are on the crystal's structure and ground state.", "With spin–orbit coupling a gap in r²SCAN is usually too narrow, so it needn't be nearer the real one than the gap without."], "structure": {"cell": {"a": 7.802, "b": 11.938, "c": 5.285}, "sites": [["Bi", "4c", 0, 0.0969, 0.25], ["Mg", "8g", 0.1954, 0.4037, 0.25], ["P", "4c", 0, 0.698, 0.25], ["O", "8e", 0.1712, 0, 0], ["O", "8f", 0, 0.3764, 0.5079], ["O", "8g", 0.1622, 0.7691, 0.25]], "relaxed_in": "r²SCAN", "starting_structure": "a calculated one from the Materials Project"}, "values": {"filled_shells": {"Bi 6s": {"electrons_per_atom": 1.7, "centre_eV": -7.75, "lower_mark_eV": -9.6, "upper_mark_eV": -0.9}, "Bi 6p": {"electrons_per_atom": 1.4, "centre_eV": -2.8, "lower_mark_eV": -4.3, "upper_mark_eV": -0.6}, "P 3p": {"electrons_per_atom": 1.0, "centre_eV": -5.06, "lower_mark_eV": -5.8, "upper_mark_eV": -2.6}, "O 2p": {"electrons_per_atom": 5.2, "centre_eV": -2.46, "lower_mark_eV": -5.9, "upper_mark_eV": -0.4}}, "shares_within_0.3_eV_of_the_valence_band_top_percent": {"O 2p": 88, "Bi 6s": 5, "Bi 6p": 5, "the rest": 2}, "shares_within_0.3_eV_of_the_conduction_band_bottom_percent": {"Bi 6p": 71, "O 2p": 6, "the rest": 22}, "shares_of_the_highest_filled_state_percent": {"O 2p": 78, "Bi 6s": 12, "Bi 6p": 8, "the rest": 2}, "shares_of_the_lowest_empty_state_percent": {"Bi 6p": 71, "O 2p": 4, "the rest": 25}}, "ground_state": {"method": "r²SCAN", "program": "our DFT code", "energy_above_hull_meV_per_atom": 0, "magnetic_order": "none"}, "notes_on_the_results": {"notes": ["The remaining notes are on the crystal's structure and ground state.", "Without spin–orbit coupling, a wide gap in r²SCAN of an oxide of Bi is typically within about 10% of the measured edge of absorption."]}, "run_times": {"this_property": ["Our DFT code, r²SCAN single point with density of states (20 atoms, 80 k-points, 891-point k-mesh for the density of states): 16 s on 16 vCPUs (AMD EPYC)."]}}